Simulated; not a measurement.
{"formula": "Li2Cu2IrO6", "space_group": "C2/m", "property": "relaxed structure and formation energy", "method": {"name": "r²SCAN", "program": "dft", "known_error": "On oxides and halides in our tests, it missed measured formation enthalpies by 0.07 eV per atom and volumes by 1% on average. Its competing phases and elements may have used any of our builds. Put on one zero, their energies agreed within 0.13 meV per atom in nine of ten, but about one magnetic run in fifty ended in another state."}, "notes": ["A learned potential took the relaxation's first steps, and DFT finished it. No distortion of lower symmetry was looked for, except any that an order of spins or orbitals brings, so the crystal may be unstable against one.", "The values with spin–orbit coupling rest on a further run, with no atom moved and the spins started along c. All the others leave it out.", "The hull is built from a list of measured and predicted phases of these elements, in the same method. Most of those were relaxed by a learned potential and then loosely by DFT, which in a few left the potential's cell as it was.", "In our tests the cohesive energies of 22 transition metals missed by 0.4 eV per atom on average, and a compound carries its elements' errors in proportion.", "A label such as O1 counts that element's sites, in the structure's order.", "The formation energy is relative to bcc Li, fcc Cu, fcc Ir and O₂ molecules.", "Our list of phases has no other structure of this formula, so none was compared.", "r²SCAN binds monovalent Cu in oxides too weakly against divalent Cu and the metal, by about 0.1 eV for each Cu atom in our test against measurement. So it makes Cu₂O unstable against CuO and Cu, though the real one is stable.", "Its gap is called direct or indirect in the zone of the magnetic cell, which is twice as large as the crystal's primitive cell and folds its bands.", "With spin–orbit coupling a gap in r²SCAN is usually too narrow, so it needn't be nearer the real one than the gap without.", "The magnetic orders were compared without spin–orbit coupling, which is strong on Ir, and can change which is lowest.", "r²SCAN can choose the wrong magnetic order, or give one to a crystal that really has none."], "caution": "Some of these results are doubtful; see the notes after them.", "structure": {"cell": {"a": 5.576, "b": 8.539, "c": 5.277, "beta": 115.89}, "sites": [["Li", "4g", 0, 0.1835, 0], ["Cu", "4h", 0, 0.3378, 0.5], ["Ir", "2c", 0, 0, 0.5], ["O", "4i", 0.2331, 0, 0.3064], ["O", "8j", 0.2091, 0.1685, 0.7375]], "relaxed_in": "r²SCAN", "before_relaxation": {"source": "a calculated one, made by putting other elements into a structure from the Materials Project or the Crystallography Open Database and relaxing it with the learned potential PET-OMat", "space_group": "C2/m", "cell": {"a": 5.59, "b": 8.641, "c": 5.362, "beta": 114}, "sites": [["Li", "4g", 0, 0.2039, 0], ["Cu", "4h", 0, 0.3372, 0.5], ["Ir", "2c", 0, 0, 0.5], ["O", "4i", 0.252, 0, 0.3229], ["O", "8j", 0.1942, 0.1763, 0.7356]]}}, "values": {"formation_energy_eV_per_atom": -1.131, "energy_above_hull_meV_per_atom": 60, "cohesive_energy_eV_per_atom": 4.32, "band_gap_eV": 0.39, "gap_is_direct": false, "least_direct_gap_eV": 0.58, "density_g_per_cm3": 6.31, "volume_Å3_per_atom": 10.27, "magnetic_order": "antiferromagnetic", "kind_of_order_is_decided_in_this_method": true, "net_moment_μB_per_formula_unit": 0.0, "formation_energy_with_spin_orbit_eV_per_atom": -1.139, "band_gap_with_spin_orbit_eV": 0.24, "dimensions_of_bonding": 3, "is_polar": false, "nearest_neighbours_Å": {"Cu–O": 1.93, "Ir–O": 1.93, "Li–O": 2.05}, "neighbours": {"Li": "6 O (2 at 2.05, 2 at 2.17 and 2 at 2.22 Å) [LiO₆ octahedron, angles 78 to 104°]", "Cu": "6 O (2 at 1.93, 2 at 1.96 and 2 at 2.45 Å) [CuO₆ octahedron, uneven bonds, angles 76 to 106°]", "Ir": "6 O (4 at 1.93 and 2 at 1.97 Å) [IrO₆ octahedron, angles 84 to 96°]", "O1": "2 Cu at 1.96 Å, 1 Ir at 1.97 Å and 2 Li at 2.22 Å", "O2": "1 Ir at 1.93 Å, 2 Cu at 1.93 and 2.45 Å and 2 Li at 2.05 and 2.17 Å"}, "shortest_distances_of_other_pairs_Å": {"Cu–Cu": 2.77, "Cu–Ir": 2.88, "Li–Cu": 2.89, "Li–Li": 3.01, "Li–Ir": 3.07}, "lowest_mixture_of_other_formulas": [{"formula": "Li4IrO5", "space_group": "P-1", "share_of_atoms": 0.303, "formation_energy_eV_per_atom": -1.69, "structure_is_by_analogy": true}, {"formula": "CuIr2O6", "space_group": "P4_2/mnm", "share_of_atoms": 0.273, "formation_energy_eV_per_atom": -0.84, "structure_is_by_analogy": true}, {"formula": "LiCuO2", "space_group": "P2_1/c", "share_of_atoms": 0.242, "formation_energy_eV_per_atom": -1.28, "structure_is_from": "OQMD"}, {"formula": "CuO", "space_group": "C2/c", "share_of_atoms": 0.182, "formation_energy_eV_per_atom": -0.771, "structure_is_from": "the Materials Project"}], "energy_above_that_mixture_meV_per_atom": 60}, "notes_on_the_results": {"notes": ["Through its 6 O, Li shares edges with 3 Li, 4 Cu and 2 Ir, and corners with 4 Cu and 2 Ir. Through its 6 O, Cu shares edges with 4 Li, 3 Cu and 3 Ir, and corners with 4 Li. Through its 6 O, Ir shares edges with 4 Li and 6 Cu, and corners with 4 Li.", "Without a U, the gap in r²SCAN of a compound with moments on an open d shell can be several times too narrow."]}, "run_times": {"relaxation_and_ground_state": ["r²SCAN single point, 5 runs (11 atoms): from 13 s (84 k-points, spin-polarised) to 43 s (240 k-points, spin-polarised, light settings) on 4 vCPUs, summing to 2.0 min.", "r²SCAN single point, 23 runs (spin-polarised): from 7 s (22 atoms, 120 k-points, light settings) to 43 s (22 atoms, 256 k-points) on 16 vCPUs, summing to 5.3 min.", "r²SCAN relaxation, 5 runs (spin-polarised): from 22 s (22 atoms, 90 k-points, 8 steps) to 83 s (22 atoms, 196 k-points, 7 steps) on 16 vCPUs (Intel Xeon), summing to 3.5 min.", "r²SCAN single point, 2 runs (22 atoms, spin-polarised, light settings): 2.4 min (120 k-points) and 3.4 min (147 k-points) on 16 vCPUs (Intel Xeon).", "r²SCAN single point with band energies, 3 runs (22 atoms, spin-polarised): from 9 s (54 k-points, bands at 10 k-points) to 33 s (256 k-points, bands at 204 k-points) on 16 vCPUs (Intel Xeon), summing to 60 s.", "r²SCAN+SOC single point with band energies, 2 runs (22 atoms, 54 k-points): 27 s (bands at 10 k-points) and 32 s (with a search for the band edges over many further k-points) on 16 vCPUs (Intel Xeon).", "Together these used 4.6 vCPU-hours."]}}